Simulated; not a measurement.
{"formula": "BaSe3", "space_group": "P-42_1m", "property": "piezoelectric response", "method": {"name": "r²SCAN+rVV10, from the Berry phases and stresses of strained cells, the Born charges and the vibrations at Γ, at 0 K, with the response to a field in r²SCAN", "program": "dft", "known_error": "In our tests of r²SCAN on three crystals like wurtzite, d₃₃ was 2 to 20% from the measured one, and a soft crystal's coefficients, or those whose electrons' and atoms' parts largely cancel, can be much further off."}, "notes": ["The coefficients are the independent ones of one domain, in Voigt's notation, with x along a and y in the plane of a and b. e is for a held strain, and d for a free crystal.", "The remaining notes are on the crystal's structure and ground state.", "The gap in r²SCAN+rVV10 is typically 20 to 30% too narrow, by our tests."], "caution": "The crystal's structure or ground state is in some doubt; see the notes after the results.", "structure": {"cell": {"a": 7.298, "c": 4.231}, "sites": [["Ba", "2a", 0, 0, 0], ["Se", "2c", 0, 0.5, 0.171], ["Se", "4e", 0.1916, 0.6916, 0.485]], "relaxed_in": "r²SCAN+rVV10", "starting_structure": "a measured one from the Crystallography Open Database"}, "values": {"largest_longitudinal_e_C_per_m2": 0.22, "largest_longitudinal_d_pC_per_N": 3.8, "largest_shear_d_pC_per_N": 7.1, "size_of_hydrostatic_d_pC_per_N": 0.0, "largest_longitudinal_g_mV_m_per_N": 31.6, "largest_thickness_coupling_k2_percent": 0.6, "largest_shear_thickness_coupling_k2_percent": 1.2, "largest_clamped_film_e31f_C_per_m2": 0.26, "largest_harvesting_figure_GPa": 0.6, "e_C_per_m2": {"e14": -0.16, "e36": -0.26}, "d_pC_per_N": {"d14": -6.2, "d36": -7.1}, "elastic_constants_GPa": {"C11": 60.4, "C12": 34.4, "C13": 20.7, "C33": 59.1, "C44": 26.2, "C66": 36.2}}, "ground_state": {"method": "r²SCAN+rVV10", "program": "dft", "energy_above_hull_meV_per_atom": 0, "magnetic_order": "none"}, "notes_on_the_results": {"notes": ["The longitudinal e is largest in size along (x, y, z) = (0.58, 0.58, 0.58), at −0.22 C/m². Of that, −0.13 comes from the electrons with the atoms held, and −0.09 from the atoms' shifts, to which the vibration at 63 cm⁻¹ (57% Se and 43% Ba, by kinetic energy) gives −0.10.", "A plate's most nearly longitudinal thickness vibration has a coupling k² of up to 0.6%, with the plate's normal along (x, y, z) = (0.55, 0.55, 0.64). Along it, the static permittivity with the cell held is 13.2, and the stiffness against stretching is 75 GPa. A shear thickness vibration's k² is up to 1.2%, with the normal along (x, y, z) = (0.67, 0.00, 0.74). Its motion is along (x, y, z) = (0.00, 1.00, 0.00), with an e of 0.21 C/m² in size and a stiffness at zero field of 30.7 GPa. The static permittivity along that normal is 13.0.", "In a film that its substrate holds in the plane, the transverse coefficient e₃₁,f, which is the charge on its faces for a stretch in the plane, is up to 0.26 C/m² in size, with the film's normal along c. With that normal, e₃₁,f is −0.26 C/m² for a stretch along (x, y, z) = (0.71, 0.71, 0.00), against +0.26 for one across that. Of the −0.26, −0.14 comes from the electrons with the atoms held, and −0.12 from the atoms' shifts, to which the vibration at 90 cm⁻¹ (56% Ba and 44% Se, by kinetic energy) gives −0.20. The harvesting figure e₃₁,f²/ε is up to 0.6 GPa, with the normal along c, where the film's relative permittivity is 12.3.", "In size, the largest longitudinal d is 3.8 pC/N, along (x, y, z) = (0.58, 0.58, 0.58). The largest voltage coefficient g of a plate with electrodes on its faces, which is d over the free crystal's permittivity, both along its normal, is 31.6 mV m/N, along (x, y, z) = (0.57, 0.57, 0.59). The largest shear coefficient of any cut is 7.1 pC/N in size, with the field along c, and the shear in the plane normal to the field. The crystal isn't polar, so an equal pressure on all sides gives no polarisation.", "The remaining notes are on the crystal's structure and ground state.", "Learned potentials relaxed some other structures of this formula and put them higher, and DFT didn't calculate them, so one may still be lower."]}, "run_times": {"this_property": ["r²SCAN+rVV10 finite-difference Γ-point phonons with their ground state (8 atoms, 90 k-points): 98 s on 16 vCPUs (AMD EPYC).", "r²SCAN DFPT permittivity and Born charges with their ground state (8 atoms, 90 k-points, 360-point k-mesh for the field's response in a reduced basis): 93 s on 16 vCPUs (AMD EPYC).", "r²SCAN+rVV10 single point with Berry-phase polarisation, 5 runs (8 atoms, 200 k-points): 89 s to 2.5 min each on 4 vCPUs (Intel Xeon), summing to 10 min.", "Together these used 91 vCPU-minutes."]}}